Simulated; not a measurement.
{"material": "Fm-3m BaF₂(111) on monolayer ZrS₂", "what": "A dielectric film's permittivity, and the inverse capacitance of its ideal interface, calculated in r²SCAN+rVV10", "check_against_measurements": "The interface capacitance from this method failed its check against measurements, so it is only an ideal, abrupt interface's and shouldn't be taken for a real device's. On six measured capacitors it did worse than guessing, being about 60 m²/F too low for two of amorphous Al₂O₃, for which sapphire stood in, and from 7 too low to 9 too high for the others. The permittivities were far better than guessing, but also missed the bars that were set beforehand: the static one through a few crystals with soft modes, and the electronic one narrowly.", "cell": {"method": "Both lattices are from r²SCAN+rVV10 in VASP, and the channel is strained to fit the film. This is the pair's smallest fit, whose faces needn't be those that would grow. The learned potential PET-MAD, with D3's dispersion, relaxed 32 placings and chose the endings and how the two lie, on a thicker channel that was then cut to one layer. r²SCAN+rVV10 in our DFT code then relaxed the stack to 0.01 eV/Å, within any symmetry that it nearly had, and with the channel's furthest plane of atoms held where that potential left it. The DFT runs have no spin. It wasn't searched for unstable modes, and nothing tests whether the two would react.", "film": {"bulk_lattice_lengths_A": [6.155, 6.155, 6.155], "atoms": 54, "thickness_between_outer_atoms_A": 19.4, "plane_at_the_interface_before_relaxing": "3 F"}, "channel": {"bulk_lattice_lengths_A": [3.678, 3.678, 5.856], "atoms": 12, "thickness_between_outer_atoms_A": 2.8, "plane_at_the_interface_before_relaxing": "4 S", "strain_in_the_plane": "+2.5% and +2.5%"}, "shortest_distance_across": "3.06 Å, from the channel's S to the film's F"}, "warnings": ["The film meets the channel with a bare cut of its crystal, whose atoms lack neighbours. A real, passivated face may lie further off, and each Å of vacuum adds 11.3 m²/F."], "definitions": "The permittivity is along the film's normal. For a film of thickness t, 1/C per area is t/(ε ε₀) plus this one interface's inverse capacitance, and a capacitor's other interface adds its own. t counts from where the film would begin if all its atoms had the density of its middle, and each Å by which that plane is moved into the film adds 11.29/ε m²/F. A negative value only means that the film acts thinner than t. The added oxide thickness is the same quantity in Å of SiO₂. The channel's quantum capacitance is left out, and is a further term in series, which can be far larger. Here t counts from 1.74 Å above the channel's highest atom. Our DFT code's own output counts t from the input's dielectric_boundary, midway between the two sides, so it prints another value.", "with_relaxed_ions": {"method": "r²SCAN+rVV10, on 4×4 k-points with 0.026 eV of Fermi–Dirac smearing. A charged sheet over the film draws in 3×10¹² electrons per cm², and the values come from a straight line through the potential's change in the film. The ions relax in its field, at 0 K, with the film free along its normal and in shear but clamped in its plane. Constant forces cancel those that the first relaxation left.", "program": "Our DFT code (PAW, 500 eV)", "known_error": "The permittivity was a median of 4% from measurements at room temperature, on 39 crystals, but four of the five measured above 30 came out 18 to 110% too high. The inverse capacitance failed its check, and in trials on about 40 stacks a thicker film, a tighter relaxation or an electrode's finer k-mesh moved it by up to 0.8 m²/F, but for one that then fell into another structure.", "errors_from_the_lines_bend_and_any_leak_alone": {"permittivity": 0.02, "inverse_capacitance_m2_per_F": 0.05}, "static_permittivity": 7.39, "inverse_interface_capacitance_m2_per_F": 5.4, "added_oxide_thickness_A": 1.8}, "with_frozen_ions": {"method": "r²SCAN+rVV10, on 4×4 k-points with 0.026 eV of Fermi–Dirac smearing. A charged sheet over the film draws in 3×10¹² electrons per cm², and the values come from a straight line through the potential's change in the film. The ions are frozen.", "program": "Our DFT code (PAW, 500 eV)", "known_error": "The permittivity was 5% too high on average, against 36 measured crystals. This inverse capacitance wasn't compared with measurements. A k-mesh twice as fine moved it by up to 0.3 m²/F on ten electrodes. VASP repeated it within 0.5 on five of the six stacks that had a value in both codes.", "errors_from_the_lines_bend_and_any_leak_alone": {"permittivity": 0.001, "inverse_capacitance_m2_per_F": 0.02}, "electronic_permittivity": 2.3, "inverse_interface_capacitance_m2_per_F": 8.5, "added_oxide_thickness_A": 2.9}, "bulk_crystal": {"method": "The dielectric response of the film's bulk crystal in r²SCAN+rVV10, along the film's normal, at 0 K and in a fixed cell", "program": "our DFT code", "known_error": "Against measurements, the electronic value was 5% too high on average (41 crystals). The static one was a median of 5% off (43), but up to 60% too high where a mode is soft, and over three times too high in rutile.", "pressure_at_this_lattice_GPa": 0.2, "static_permittivity": 7.33, "electronic_permittivity": 2.3}, "structure": {"about": "As relaxed above. The first 54 atoms are the film's.", "cell_in_the_plane_A": [[0.0, 7.539], [-6.529, -3.769]], "symbols": "F Ba F F Ba F F Ba F F Ba F F Ba F F Ba F F Ba F F Ba F F Ba F F Ba F F Ba F F Ba F F Ba F F Ba F F Ba F F Ba F F Ba F F Ba F S Zr S S Zr S S Zr S S Zr S", "positions_A": "-4.34 0.00 30.93; -2.16 1.26 30.13; -4.34 2.51 29.22; -2.16 1.26 27.49; -4.34 2.51 26.58; -4.34 0.00 25.69; -4.34 2.51 23.91; -4.34 0.00 23.02; -2.16 1.26 22.12; -4.34 0.00 20.35; -2.16 1.26 19.45; -4.34 2.51 18.56; -2.16 1.26 16.78; -4.34 2.51 15.89; -4.34 0.00 14.97; -4.35 2.51 13.25; -4.34 0.00 12.34; -2.16 1.28 11.56; -6.52 3.77 30.93; -4.34 5.03 30.13; 0.01 2.51 29.22; -4.34 -2.51 27.49; 0.01 2.51 26.58; 0.01 0.00 25.69; -6.52 -1.25 23.91; 0.01 0.00 23.02; -4.34 -2.51 22.12; 0.01 0.00 20.35; -4.34 5.03 19.45; -6.51 -1.25 18.56; -4.34 5.03 16.78; -6.51 -1.26 15.89; -6.52 3.77 14.97; -6.50 -1.26 13.25; -6.52 3.77 12.34; -4.32 5.02 11.56; -2.16 3.77 30.93; 0.01 5.03 30.13; -2.16 6.28 29.22; -6.52 1.26 27.49; -2.16 -1.25 26.58; -2.16 3.77 25.69; -2.16 6.28 23.91; -2.16 3.77 23.02; -6.52 1.26 22.12; -2.16 3.77 20.35; -6.52 1.26 19.45; -2.16 6.28 18.56; -6.52 1.26 16.78; -2.16 -1.25 15.89; -2.16 3.77 15.00; -2.16 -1.24 13.25; -2.16 3.77 12.37; -0.01 5.01 11.56; -1.08 5.65 6.00; -3.25 5.66 7.41; -2.16 -0.01 8.79; -1.08 1.89 6.00; -3.25 1.88 7.41; -2.16 3.77 8.81; -4.33 3.77 6.00; -6.52 3.77 7.38; -5.44 -1.88 8.79; -4.34 0.00 6.01; -6.51 0.00 7.41; -5.42 1.90 8.79"}, "run_times": ["structure search with the learned potential PET-MAD and D3 (78 atoms): 72 s on 16 vCPUs (AMD EPYC).", "r²SCAN+rVV10 relaxation of the stack in our DFT code (66 atoms): 63 s on 16 vCPUs (AMD EPYC).", "r²SCAN+rVV10 gating of the stack with frozen ions in our DFT code (66 atoms): 115 s on 16 vCPUs (AMD EPYC).", "r²SCAN+rVV10 gating of the stack with relaxed ions in our DFT code (66 atoms): 324 s on 16 vCPUs (AMD EPYC).", "r²SCAN+rVV10 dielectric response of the bulk crystal in our DFT code (3 atoms): 16 s on 16 vCPUs (AMD EPYC)."]}